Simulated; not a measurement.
{"formula": "Cs2CrNp2S6", "space_group": "C2/m", "property": "magnetic ground state among collinear orders", "method": {"name": "r²SCAN+rVV10", "program": "dft", "known_error": "On compounds of Ce, Yb and the actinides in our tests, it told rightly whether a magnet has a net moment or is an antiferromagnet in 29 of 41, and gave moments to 30 of 43 that have no magnetic order."}, "notes": ["The moments are spins alone, and a site's is that within a sphere whose radius is about 0.4 of its atom's shortest bond.", "A label such as S1 counts that element's sites, in the structure's order.", "A partly filled 5f shell has several states in r²SCAN, and a calculation can end in one that is up to 0.1 eV per atom above the lowest, with another gap and another ranking of the magnetic orders.", "The moments on neptunium are the spins alone, without the orbital moment, which opposes the spin and is usually as large or larger. The real moments on neptunium, and their order, may be quite different, or they may vanish.", "r²SCAN puts the filled 5f levels of neptunium too high and the empty ones too low, so the real gap may be much wider than r²SCAN's."], "caution": "Some of these results are doubtful; see the notes after them.", "structure": {"cell": {"a": 6.822, "b": 11.577, "c": 8.465, "beta": 105.89}, "sites": [["Cs", "4g", 0, 0.171, 0], ["Cr", "2c", 0, 0, 0.5], ["Np", "4h", 0, 0.3319, 0.5], ["S", "4i", 0.2437, 0, 0.3277], ["S", "8j", 0.216, 0.1527, 0.6747]], "relaxed_in": "r²SCAN+rVV10", "starting_structure": "a calculated one from the Alexandria database"}, "values": {"magnetic_order": "ferromagnetic", "kind_of_order_is_decided_in_this_method": false, "net_moment_μB_per_formula_unit": 10.0, "magnetisation_T": 0.36, "site_moments_μB": {"Cr": 2.91, "Np": [3.51, 3.08], "S1": -0.07, "S2": -0.08}, "list_of_orders": [{"order": "parallel spins", "energy_meV_per_magnetic_atom": 0}, {"order": "spins opposed in none of the Cr–Np pairs at 3.82 Å, none at 3.87 Å, none of the Np–Np pairs at 3.90 Å and all at 8.43 Å", "energy_meV_per_magnetic_atom": 0.1}, {"order": "spins opposed in none of the Cr–Np pairs at 3.82 Å, all at 3.87 Å, 1/3 of the Np–Np pairs at 3.90 Å and all at 8.43 Å", "energy_meV_per_magnetic_atom": 17.1}, {"order": "spins opposed in all of the Cr–Np pairs at 3.82 Å, none at 3.87 Å, 1/3 of the Np–Np pairs at 3.90 Å and half at 8.43 Å", "energy_meV_per_magnetic_atom": 26}, {"order": "Cr opposed to Np (spins opposed in all of the Cr–Np pairs at 3.82 Å, all at 3.87 Å, none of the Np–Np pairs at 3.90 Å and none at 8.43 Å)", "energy_meV_per_magnetic_atom": 28}]}, "ground_state": {"method": "r²SCAN+rVV10", "program": "dft", "energy_above_hull_meV_per_atom": null}, "notes_on_the_results": {"notes": ["By their coarse meshes of k-points, the list's energies can be several meV off.", "The magnetic order is undecided, since the lowest states are too close to rank with confidence. One of them has opposed spins and no net moment, and the values are for another.", "This is the lowest state found from 21 collinear starts. The list's distances and energies, per Cr or Np atom, are from rougher runs with fewer k-points, on the structure relaxed from parallel spins. With the full k-points, and relaxed only where that promised a gain, the best other state lies 0.1 meV per Cr or Np atom higher. The list leaves out further states, from +17.1 up.", "An order of the f orbitals shifts atoms by up to 0.05 Å, which is averaged out in the structure that is given. Before that averaging, half of Np has 6 S (2 at 2.70, 2 at 2.71 and 2 at 2.72 Å) and half has 6 S (2 at 2.76, 2 at 2.78 and 2 at 2.79 Å).", "The d and f electrons can settle in several states here, and a plain start needn't reach the lowest. So after a first relaxation and search of the magnetic orders, the DFT code searched for it, on coarse settings and with no symmetry imposed. The r²SCAN+rVV10 structure and order were then found again, starting from that search's orbitals, which may have less symmetry than the structure that is given. A lower state may still exist, as in a larger cell. The starts and orders that this record tells of are the second search's. Each search of the orbitals was also tried with a negligible U, of 10⁻⁶ eV, which can change where it ends. The crystal isn't compared with competing phases, since their orbitals weren't searched in that way. The ground state wasn't run with spin–orbit coupling, since such a run can't be started from chosen orbitals here."]}}